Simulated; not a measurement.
{"formula": "Sc3IrAg2", "space_group": "Cmmm", "property": "orbital make-up of the electronic states", "method": {"name": "r²SCAN, with Löwdin's projections of the states", "program": "our DFT code", "known_error": "In our tests on 61 crystals, our DFT code and VASP agreed within 0.05 eV on a centre and 1 point on a share nine times in ten, but another choice of orbitals often changes a share by 10 to 60% of itself, and typically moves a centre by 0.1 eV, or by 0.3 for an early metal's d and 0.7 for a metal's p."}, "notes": ["Our DFT code projects the states on free atoms' orbitals, made orthogonal by Löwdin's method, and our own script averages over energy, so counts and shares are approximate.", "A shell's centre is the mean energy of the middle 80% of its filled states, over all its element's atoms, and its marks are the means around their 10% and 90% points. Its count includes its share of the bonds, so a formally empty shell has one too.", "Energies are from the Fermi level, and states are counted down to −12 eV, or −17 for Sc 3d. A shell may have gaps between its marks, so its centre is a mean and needn't be a level. Weight in a distant band can pull a mark far out, and the centre too.", "Densities of states are of both spins, and are converged to about 5%, except beside narrow peaks and in dips. Those at the Fermi level are averaged over about 0.1 eV, so beside a steep edge they take in its tail.", "The rest of the states lies in shells that aren't named, such as most elements' outer s, or in no orbital, as between the atoms. Most metals' empty p shells aren't projected on, so their neighbours' counts and shares take in part of that weight.", "The d shell of Sc is wide enough to take in part of the neighbours' states, so its weight in the filled states and at the Fermi level can be too high.", "These states are calculated without spin–orbit coupling, which would split Ir 5d."], "values": {"filled_shells": {"Sc 3d": {"electrons_per_atom": 1.9, "centre_eV": -2.23, "lower_mark_eV": -5.2, "upper_mark_eV": -0.3}, "Ir 5d": {"electrons_per_atom": 8.1, "centre_eV": -2.98, "lower_mark_eV": -4.1, "upper_mark_eV": -1.9}, "Ag 4d": {"electrons_per_atom": 9.7, "centre_eV": -5.43, "lower_mark_eV": -5.9, "upper_mark_eV": -4.6}}, "states_at_the_fermi_level_per_eV_per_atom": 0.59, "mean_states_per_eV_per_atom_in_ranges_from_the_fermi_level": {"−1.5 to 0 eV": 0.48, "−0.3 to 0 eV": 0.6, "0 to 0.3 eV": 0.63, "0 to 1.5 eV": 0.93}, "shares_at_the_fermi_level_percent": {"Sc 3d": 56, "Ir 5d": 7, "Ag 4d": 4, "the rest": 33}, "states_at_the_fermi_level_per_eV_per_atom_of_its_element": {"Sc 3d": 0.66, "Ir 5d": 0.27, "Ag 4d": 0.071}}, "structure": {"cell": {"a": 4.69, "b": 14.042, "c": 6.826}, "sites": [["Sc", "4k", 0, 0, 0.2366], ["Sc", "8n", 0, 0.3285, 0.2317], ["Ir", "4i", 0, 0.1649, 0], ["Ag", "2b", 0.5, 0, 0], ["Ag", "2c", 0.5, 0, 0.5], ["Ag", "4j", 0, 0.1666, 0.5]], "relaxed_in": "r²SCAN", "starting_structure": "a calculated one from the Alexandria database"}, "ground_state": {"method": "r²SCAN", "program": "our DFT code", "energy_above_hull_meV_per_atom": 9, "magnetic_order": "none"}, "notes_on_the_results": {"notes": ["Within 1.5 eV of the Fermi level the density of states, per eV and atom and averaged over about 0.1 eV, is highest (1.49) at the upper end of that range. Within 1.5 eV of the Fermi level it is lowest (0.29) at −1.35 eV."]}, "run_times": {"this_property": ["Our DFT code, r²SCAN single point with density of states (12 atoms, 320 k-points, 2,250-point k-mesh for the density of states): 46 s on 16 vCPUs (AMD EPYC)."]}}